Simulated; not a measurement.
{"formula": "W2MoSe2S4", "space_group": "P3m1", "property": "band gap under pressure", "method": {"name": "r²SCAN+rVV10, from cells of slightly less and more volume with the shape and atoms relaxed, at 0 K", "program": "dft", "known_error": "In our tests of r²SCAN on nine mostly stiff crystals without moments, the gap's dE/d ln V was on average 1.0 eV from the measured one and its dE/dP 7 meV per GPa, though a soft crystal's error per GPa can be many times that."}, "notes": ["Its molecules, chains or layers are only weakly bound to one another, so the modulus, and any slope per GPa, is rough.", "The slopes leave out spin–orbit coupling, which can change them."], "caution": "Some of these results are doubtful; see the notes after them.", "values": {"gap_slope_with_pressure_meV_per_GPa": null, "gap_slope_with_log_volume_eV": null, "least_direct_gap_slope_with_log_volume_eV": -1.32, "hydrostatic_bulk_modulus_GPa": 36.0}, "structure": {"cell": {"a": 3.21, "c": 19.653}, "sites": [["W", "1a", 0, 0, 0], ["W", "1b", "1/3", "2/3", 0.3163], ["Mo", "1a", 0, 0, 0.6433], ["Se", "1b", "1/3", "2/3", 0.5572], ["Se", "1b", "1/3", "2/3", 0.7293], ["S", "1a", 0, 0, 0.2375], ["S", "1a", 0, 0, 0.3951], ["S", "1b", "1/3", "2/3", 0.0788], ["S", "1b", "1/3", "2/3", 0.9212]], "relaxed_in": "r²SCAN+rVV10", "starting_structure": "a calculated one from the Alexandria database"}, "ground_state": {"method": "r²SCAN+rVV10", "program": "dft", "energy_above_hull_meV_per_atom": 20, "band_gap_eV": 1.08, "band_gap_with_spin_orbit_eV": 1.04, "magnetic_order": "none"}, "notes_on_the_results": {"notes": ["With 2% less and more volume (steps of 0.02 in ln V), and the shape and atoms relaxed, the pressure changes by +0.83 and −0.61 GPa, which is a bulk modulus of 36.0 GPa. Each 1% of volume changes a by 0.10% and c by 0.80%.", "The r²SCAN+rVV10 gap changes by −26 meV when squeezed and by +16 meV when stretched. Those make no single slope. The squeezed side alone gives a dE/d ln V of 1.28 eV and the stretched side 0.80, and neither counts as a result.", "The least direct gap changes by +26 meV when squeezed and by −27 meV when stretched, so its dE/d ln V is −1.32 eV and its dE/dP is 36.8 meV per GPa.", "A small strain leads to a lower energy, so the structure may be unstable, and these results are for it with its symmetry kept.", "The remaining notes are on the crystal's structure and ground state.", "At its size, the gap in r²SCAN+rVV10 is typically 20 to 40% too narrow, by our tests, and can be under half the real one."]}, "run_times": {"this_property": ["r²SCAN+rVV10 relaxation in a fixed cell, 5 runs (9 atoms, 288 k-points): from 10 s (1 step) to 25 s (5 steps) on 16 vCPUs (AMD EPYC), summing to 80 s.", "r²SCAN+rVV10 single point with band energies, 3 runs (9 atoms, 98 k-points, bands at 28 k-points): 12 to 14 s each on 4 vCPUs (AMD EPYC), summing to 39 s.", "Together these used 24 vCPU-minutes."]}}